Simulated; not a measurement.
{"title": "Cl• breaking the Si–Si back bond of (*Ge)(*Si)(*SiCl)SiCl, on Si(100)-(2×1), with one Cl on each dimer atom", "sort": "a radical's attack on a back bond", "process": "chemical etching, by neutral molecules or atoms in a vacuum, with no ions, light or solvent", "equation": "(*Ge)(*Si)(*SiCl)SiCl + Cl(g) → (*Ge)(*SiCl)SiCl₂ + *Si•", "notation": "A star marks an atom that is bound to the rest of the solid, a dot a dangling bond, and (g) one molecule or atom in the gas.", "surface": "Si(100)-(2×1), with one Cl on each dimer atom. Ge took the place of one of the Si atoms that bind the reacting atom to the solid.", "molecules": ["Cl, chlorine atom"], "series": [{"series": "A radical breaks one of a surface atom's bonds (the etchant: Cl; the surface: Si(100)-(2×1), with one Cl on each dimer atom; the site: 1; the atom's end groups: Cl; the atom's bonds to the solid: 3; the atom that the radical attacks: the reacting one; the atom's replaced neighbours: 1 Ge; the kind of bond: one to the solid)", "what_changes": "the bond", "here": "to *Si (a back bond)"}, {"series": "A radical breaks one of a surface atom's bonds (the etchant: Cl; the surface: Si(100)-(2×1), with one Cl on each dimer atom; the site: 1; the atom's end groups: Cl; the atom's bonds to the solid: 3; the atom that the radical attacks: the reacting one; the kind of bond: one to the solid)", "what_changes": "the atom's replaced neighbours, and where an atom has unlike bonds the one that breaks", "here": "1 Ge, bond to *Si (a back bond)"}, {"series": "A radical breaks one of a surface atom's bonds (the etchant: Cl; the surface: Si(100)-(2×1), with one Cl on each dimer atom; the site: 1; the atom's end groups at first: Cl; the atom that the radical attacks: the reacting one; the atom's replaced neighbours: 1 Ge; the kind of bond: one to the solid; the earlier steps' gas: Cl₂)", "what_changes": "the number of earlier steps on that atom, and where an atom has unlike bonds the one that breaks", "here": "0, (*Ge)(*Si)(*SiCl)SiCl, bond to *Si (a back bond)"}, {"series": "A radical breaks one of a surface atom's bonds (the etchant: X; the surface: Si(100)-(2×1), with one X on each dimer atom; the site: 1; the bond: to *Si (a back bond); the atom's end groups: X; the atom's bonds to the solid: 3; the atom that the radical attacks: the reacting one; the atom's replaced neighbours: 1 Ge)", "what_changes": "the halogen X", "here": "Cl"}], "method": {"slab": "The slab was cut from the bulk crystal, with 7 atomic layers and an H-capped back. The lowest 2 layers and their H are held. For this record DFT relaxed all but the 32 held atoms of the slab's 80 (GeSi₅₅H₁₆Cl₈), in a periodic cell of 10.87 by 10.87 Å at 90° (1.18 nm²) that is 27.5 Å high.", "dft": "Plane-wave PAW DFT, with a cutoff of 510 eV (around which the plane waves fade out), a 2×2 mesh of k-points shifted from Γ by 0.5 and 0.5 of a step, Gaussian smearing of 0.01 eV and a dipole correction. Each gas is one molecule in a box, at the same cutoff. Structures were converged on r²SCAN+rVV10's own forces, to 0.03 eV/Å unless a doubt says otherwise, by our optimiser, in which a learned potential only chooses the next point. Each energy is then a single point with a search for lower electronic states, magnetic ones included. The values in HSE06-D3(BJ), rev-vdW-DF2 and RPBE are such single points on r²SCAN+rVV10's structures, and not those methods' own minima or saddles. RPBE has no dispersion term, so can put a state that dispersion binds, as it does a large adsorbed molecule, far too high. The values on a finer k-mesh are single points on the same structures.", "search": "Paths were searched with the potential PET-MAD (PET-MAD-S 1.6, learned from r²SCAN without spin), with D3(BJ) added. From 1 choice of reacting atoms it relaxed 96 poses with the bonds half made, tried to climb from 8 of them to saddles, and drove the bonds from 26 other starts, and found 26 paths, repeats included. The lowest paths, if any, were then tried in DFT. A lower path, or another reaction altogether, may exist. Any barrier between the gas and the path's start wasn't searched for in DFT. Beside those counts, a second search from 23 new starts, with another learned potential, offered DFT one further path. Paths that begin after some other reaction were refused. The lowest product was also sought by a second search, from new starts. Products with no other broken bond were also sought from every side of the bond. Those searches gave DFT a path over a saddle, with its top at -0.15 eV from the reactants apart in r²SCAN+rVV10. In a further try DFT led the etchant to the bond along 5 open lines, which PET-MAD had helped to choose. On a line, one of the etchant's atoms was held near points 0.2 Å apart while the rest relaxed roughly, and was then let go. Saddles were sought freely from the humps of any line that ended as asked. Of 5 starts, 1 gave the step's new bonds with no other change, and 4 took the etchant to another atom or bond. On 1 line of the former, the saddle that was found led elsewhere. DFT then repeated 3 refused starts, from this try or the earlier searches, with the same step at any atom that is equivalent by symmetry now counting. The path that is given came from that try. The etchant bound at such an equivalent atom, and the structures up to there were moved to the named one by that symmetry.", "clusters": "A value “on a cluster” is the slab's in HSE06-D3(BJ), plus the named method's less HSE06-D3(BJ)'s on H15Cl2GeSi8, which is cut from each structure around the reacting atoms, with H on its 15 cut bonds. A gas is its own cluster. Those runs are the DFT code's, all-electron and scalar-relativistic, with the functionals in x2c-TZVPPall with added diffuse functions, and with no counterpoise correction. CCSD(T) is on restricted Hartree–Fock orbitals, with a frozen core and frozen natural orbitals, in x2c-TZVPPall, and MP2 adds the step to x2c-QZVPPall with diffuse functions, without extrapolating. Whatever the cluster leaves out, such as most of a molecule's binding by dispersion, stays the hybrid's. As a test of the cut, the change from r²SCAN+rVV10 to HSE06-D3(BJ) in the reaction energy differs by 0.03 eV between cluster and slab, or 2% of that value.", "zero_point_terms": "They are harmonic, from the vibrations of 9 atoms at and around the reacting bonds, with all the others held.", "warnings": "The optimiser's points go through the program's interface for dynamics, which can warn of a trajectory's energy whenever the search jumps to an unrelated structure. A real change of electronic state at a given structure shows against its single point, and is then listed as a doubt."}, "known_errors": ["For five abstractions of H from silanes and germane by H or Br atoms in the gas, whose measured activation energies are 0.03 to 0.22 eV, r²SCAN+rVV10 and HSE06-D3(BJ) gave no barrier, and CCSD(T) on r²SCAN+rVV10's paths was 67% too low, so all missed our mark. The highest step of one atom's removal didn't predict the measured activation energies of eight whole etches of Si and SiO₂, and missed our mark. Three of those, all by halogens or their atoms, had a stage for which no path to a stable product was found, and the other five were off by 0.8 eV on average (about 80%).", "In a random 44 steps with a whole barrier, a harder search from another seed moved that by a mean 0.04 eV (3%), and lowered no highest saddle by over 0.05 eV, but in two it found only a barrier 0.3 or 0.5 eV (5 or 48%) higher. Of eight with a partial or stray path, it lowered one by 1.05 eV (75% of those barriers' mean). Of 11 with no barrier, it gave a saddle in one. ", "Energies are electronic ones, extrapolated to no smearing, with no zero-point, thermal or entropy terms and no spin–orbit coupling. They hold for this slab and coverage, and the slab's size wasn't varied for this case."], "doubts": ["Semilocal DFT spreads an unpaired electron too widely, which usually lowers a radical's barriers, and can remove them.", "Spin–orbit coupling is left out. It lowers a free halogen atom more than a bound one, so energies from the gas are too low, slightly for Cl and most for I."], "reacting_bonds": {"mechanism_searched": "The radical binds to the reacting Si atom, and the bond parts. An attack on the bond's other atom is another step.", "site_and_mechanism": "directly", "bonds_to_form": ["Si49–Cl81"], "bonds_to_break": ["Si49–Si41"]}, "outcome": "No barrier was found along this path. DFT followed it to the reacted state. It starts 0.24 eV below the reactants apart, with the gas's nearest atom 3.4 Å from one of the surface's. The etchant was led along one line towards an equivalent of the atom that took it, and was let go once it had come close to an atom of the surface. From any point to a later one the energy rose by no more than 0.01 eV. The gas can also stay whole, as the adsorbed complex, and the barrier from that is unknown. A free etchant may well be drawn to another atom first.", "values": [{"quantity": "barrier from the path's start to its end", "definition": "No saddle was found, in r²SCAN+rVV10. The other methods didn't test that.", "eV": {"r²SCAN+rVV10": 0.0}}, {"quantity": "adsorption energy", "definition": "The energy of the adsorbed complex less that of the reactants apart. It's negative where the gas binds, before it reacts. Only places near the reacting sites were searched.", "eV": {"r²SCAN+rVV10": -0.28, "CCSD(T) on a cluster": -0.07, "rev-vdW-DF2": -0.41, "RPBE": -0.14, "ωB97M-V on a cluster": -0.1, "r²SCAN+rVV10 on a finer k-mesh": -0.28}, "zero_point_term_to_add_eV": {"r²SCAN+rVV10": 0.01}}, {"quantity": "reaction energy", "definition": "The energy of the path's end less that of the reactants apart. It's negative where the step releases energy. The product is the minimum in which this path ends, and may not be the lowest.", "eV": {"r²SCAN+rVV10": -1.46, "CCSD(T) on a cluster": -1.18, "HSE06-D3(BJ)": -1.4, "rev-vdW-DF2": -1.47, "RPBE": -0.72, "ωB97M-V on a cluster": -1.37, "r²SCAN+rVV10 on a finer k-mesh": -1.46}, "agreement": "The slab's 3 methods with dispersion agree on the sign, and span 0.07 eV, or 5% of r²SCAN+rVV10's value. RPBE, without dispersion, has the same sign as r²SCAN+rVV10.", "zero_point_term_to_add_eV": {"r²SCAN+rVV10": 0.02}}], "notes": ["A separate search over sites and conformers found no product of this equation alone that lies more than 0.05 eV below this path's.", "HSE06-D3(BJ)'s values, and those on a cluster that build on them, are less sure, since the program warned of the path's end (dispersion reference change)."], "states": {"about": "All of these are r²SCAN+rVV10's, unless a key names another method. An atom's number is its place in the cell, and a bonded neighbour is any atom within about 1.3 times the sum of the covalent radii, which at a saddle can be a mere contact. Energies count from the surface before the step, with any arriving gas far away. Bader's charges are left out where their basins were doubtful, and on a slab with covalent bonds between like atoms, where their signs can mislead. Löwdin's are on another scale, and are too positive by the electrons that their orbitals miss, as their mean shows. Atoms' moments are Hirshfeld's. A slab's gap and edges are those of the whole thin slab at its k-points, surface states and underside included, so they aren't the material's own. Those points omit Γ, so they can overstate even the slab's gap, and serve only to compare states. The dipole is the whole cell's, and is positive where its positive end is on top.", "in_order": [{"state": "the surface before the step", "is": "a minimum", "lengths_Å": {"Si49–Si41": 2.35}, "bonded_neighbours_Å": {"Si41": "Si49 2.35, Si50 2.35, Si37 2.35, Si34 2.37", "Si49": "Cl73 2.06, Si41 2.35, Si52 2.42, Ge48 2.39"}, "loewdin_charges_e": {"Si41": -0.01, "Si49": 0.4, "mean of all atoms": 0.04}, "gap_eV": {"r²SCAN+rVV10": 1.5, "HSE06-D3(BJ)": 1.95}, "band_edges_from_the_vacuum_eV": {"r²SCAN+rVV10": {"highest_filled": -6.19, "lowest_empty": -4.69}, "HSE06-D3(BJ)": {"highest_filled": -6.53, "lowest_empty": -4.58}}, "dipole_e_Å": -0.65}, {"state": "the arriving gas", "is": "an atom of Cl", "bonded_neighbours_Å": {"Cl81": "none"}, "loewdin_charges_e": {"Cl81": 0.01, "mean of all atoms": 0.01}, "moments_muB": {"molecule": 1.0, "Cl81": 1.0}}, {"state": "the adsorbed complex", "is": "a minimum off the path, the lowest that was found with the gas whole, which may lie at another site", "energy_eV": -0.28, "lengths_Å": {"Cl81–Cl73": 3.04, "Cl81–Cl74": 3.47}, "bonded_neighbours_Å": {"Cl73": "Si49 2.06", "Cl74": "Si50 2.05", "Cl81": "none"}, "loewdin_charges_e": {"Cl73": -0.14, "Cl74": -0.17, "Cl81": -0.2, "mean of all atoms": 0.04}, "moments_muB": {"cell": 1.0, "Cl81": 0.75}, "gap_eV": {"r²SCAN+rVV10": 0.05, "HSE06-D3(BJ)": 0.27}, "dipole_e_Å": -1.03}, {"state": "the path's start", "is": "no minimum, but the outer end of the line along which the etchant was led", "energy_eV": -0.24, "lengths_Å": {"Si49–Cl81": 5.12, "Si49–Si41": 2.36}}, {"state": "the path's end", "is": "a minimum", "energy_eV": -1.46, "lengths_Å": {"Si49–Cl81": 2.08, "Si49–Si41": 3.2}, "bonded_neighbours_Å": {"Si41": "Si37 2.32, Si50 2.34, Si34 2.35", "Si49": "Cl73 2.07, Cl81 2.08, Si52 2.42, Ge48 2.42", "Cl81": "Si49 2.08"}, "loewdin_charges_e": {"Si41": 0.01, "Si49": 0.62, "Cl81": -0.2, "mean of all atoms": 0.04}, "moments_muB": {"cell": 1.0, "Si41": 0.44}, "gap_eV": {"r²SCAN+rVV10": 0.75, "HSE06-D3(BJ)": 1.06}, "dipole_e_Å": -0.65}]}, "structures": {"about": "Positions in Å of the reacting groups and the atoms that hold them, with the vacuum along +z. The minima and saddles are r²SCAN+rVV10's. The slab is periodic in its plane, so two bonded atoms may be printed a cell apart.", "the path's start": "Si34 2.72 8.15 12.48; Si37 5.43 5.43 12.25; Si41 4.15 6.73 13.74; Ge48 1.41 4.02 13.75; Si49 3.25 4.94 14.98; Si50 5.94 7.65 14.95; Si52 4.94 3.21 14.96; Cl73 2.76 5.40 16.91; Cl81 2.36 2.65 19.47", "the path's end": "Si34 2.72 8.17 12.46; Si37 5.43 5.43 12.22; Si41 4.20 6.79 13.65; Ge48 1.42 3.99 13.85; Si49 3.08 4.46 15.54; Si50 5.95 7.67 14.92; Si52 5.06 3.18 14.99; Cl73 2.85 6.35 16.38; Cl81 2.66 3.30 17.21"}, "run_times": ["r²SCAN+rVV10 relaxation, with the learned potential PET-MAD choosing the steps, 13 runs (80 to 81 atoms): 36 to 1,607 s each on 16 vCPUs (AMD EPYC, Intel Xeon).", "r²SCAN+rVV10 single point, with a search for lower electronic states, 23 runs (80 to 81 atoms): 71 to 568 s each on 16 vCPUs (AMD EPYC, AMD EPYC 9755, Intel Xeon, Intel Xeon 6975P-C).", "search for the step's paths with the learned potential PET-MAD and D3(BJ) (81 atoms): 1,677 s on 16 vCPUs (Intel Xeon).", "starts for a second search with the learned potential PET-MAD and D3(BJ) (81 atoms): 147 s on 8 vCPUs (AMD EPYC).", "searches for saddles and their ends with a learned potential, and not DFT (81 atoms): 86 s on one shared H100.", "single points on a second search's paths with the learned potential PET-MAD and D3(BJ) (81 atoms): 42 s on 4 vCPUs (AMD EPYC).", "r²SCAN+rVV10 relaxation of a molecule in the DFT code, with the learned potential PET-MAD choosing the steps (1 atoms): 75 s on 8 vCPUs (AMD EPYC).", "r²SCAN+rVV10 single point of a molecule in the DFT code, with a search for lower electronic states, 2 runs (1 atoms): 127 to 216 s each on 8 vCPUs (AMD EPYC, Intel Xeon).", "r²SCAN+rVV10 search for saddles and their ends in the DFT code, with the learned potential PET-MAD choosing the steps, 2 runs (81 atoms): 1,522 to 2,353 s each on 16 vCPUs (AMD EPYC, Intel Xeon).", "search for the lowest product with the learned potential PET-MAD and D3(BJ) (81 atoms): 159 s on 16 vCPUs (AMD EPYC).", "first guesses at the step's saddles with the learned potential PET-MAD and D3(BJ) (81 atoms): 159 s on 16 vCPUs (AMD EPYC).", "relaxations with a learned potential, and not DFT (81 atoms): 14 s on one shared H100.", "checks of the proposed structures with the learned potential PET-MAD and D3(BJ) (81 atoms): 16 s on 8 vCPUs (AMD EPYC).", "rev-vdW-DF2 single point of a molecule in the DFT code, with a search for lower electronic states (1 atoms): 102 s on 8 vCPUs (AMD EPYC).", "RPBE single point of a molecule in the DFT code, with a search for lower electronic states (1 atoms): 35 s on 8 vCPUs (AMD EPYC).", "HSE06-D3(BJ) single point of a molecule in the DFT code, with a search for lower electronic states (1 atoms): 33 s on 8 vCPUs (AMD EPYC).", "rev-vdW-DF2 single point, with a search for lower electronic states, 2 runs (80 atoms): 45 to 58 s each on 16 vCPUs (AMD EPYC).", "RPBE single point, with a search for lower electronic states, 2 runs (80 atoms): 32 to 37 s each on 16 vCPUs (AMD EPYC).", "HSE06-D3(BJ) single point, with a search for lower electronic states (80 atoms): 786 s on 16 vCPUs (Intel Xeon).", "rev-vdW-DF2 single points on 5 structures in the DFT code, with a search for lower electronic states (81 atoms): 705 s on 16 vCPUs (Intel Xeon).", "RPBE single points on 5 structures in the DFT code, with a search for lower electronic states (81 atoms): 360 s on 16 vCPUs (AMD EPYC).", "HSE06-D3(BJ) single points on 5 structures in the DFT code, with a search for lower electronic states (81 atoms): 2,986 s on 16 vCPUs (AMD EPYC 9755).", "r²SCAN+rVV10 single points on 5 structures in the DFT code, with a search for lower electronic states (81 atoms): 1,944 s on 16 vCPUs (Intel Xeon).", "r²SCAN+rVV10 force constants by finite differences in the DFT code, 9 runs (80 to 81 atoms): 606 to 1,483 s each on 16 vCPUs (AMD EPYC, Intel Xeon).", "r²SCAN+rVV10 force constants by finite differences in the DFT code (1 atoms): 80 s on 8 vCPUs (AMD EPYC).", "search for open lines to the bond with the learned potential PET-MAD and D3(BJ) (81 atoms): 683 s on 16 vCPUs (AMD EPYC).", "r²SCAN+rVV10 search for a direct attack in the DFT code, with the learned potential PET-MAD choosing the steps, 8 runs (81 atoms): 1,033 to 2,109 s each on 16 vCPUs (AMD EPYC, Intel Xeon).", "search for an intact product with the learned potential PET-MAD and D3(BJ) (81 atoms): 326 s on 16 vCPUs (AMD EPYC).", "HSE06-D3(BJ) single point, with a search for lower electronic states (80 atoms): 14 s on one H100.", "rev-vdW-DF2 single points on 2 structures in the DFT code, with a search for lower electronic states (81 atoms): 465 s on 16 vCPUs (Intel Xeon).", "RPBE single points on 2 structures in the DFT code, with a search for lower electronic states (81 atoms): 294 s on 16 vCPUs (Intel Xeon).", "HSE06-D3(BJ) single points on 2 structures in the DFT code, with a search for lower electronic states (81 atoms): 41 s on one H100.", "r²SCAN+rVV10 single points on 2 structures in the DFT code, with a search for lower electronic states (81 atoms): 2,019 s on 16 vCPUs (Intel Xeon).", "single points of a molecule or a capped cluster in HSE06-D3(BJ), ωB97M-V, r²SCAN+rVV10, in a triple-zeta basis, in the DFT code, 4 runs (1 to 26 atoms): 4 to 266 s each on 8 vCPUs (AMD EPYC).", "CCSD(T) of a molecule or a capped cluster in a triple-zeta basis, with MP2 in a quadruple-zeta one, in the DFT code, 3 runs (25 to 26 atoms): 141 to 1,623 s each on 32 vCPUs (AMD EPYC, Intel Xeon).", "CCSD(T) of a molecule or a capped cluster in a triple-zeta basis, with MP2 in a quadruple-zeta one, in the DFT code (1 atoms): 3 s on 8 vCPUs (AMD EPYC)."]}